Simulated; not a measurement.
{"material": "amorphous SiO₂/largely crystalline HfO₂ with an oxide layer of 75% Sr and 25% Lu", "family": "dipole layers between amorphous silica and largely crystalline hafnia", "design": {"dopant": "Sr", "codopant": "Lu", "share": 25}, "added_cations_1e14_per_cm2": {"Lu": 1.81, "Sr": 5.44}, "method": "Learned potentials made this structure. NEP89 quenched the two films, and PET-MAD relaxed them, and then, with every mass set to 25 u, melted the middle of the stack at 5000 K, held it at 3200 K for 4.5 ps, cooled it to 1400 K in 9 ps and then to 100 K, and relaxed it. r²SCAN at 500 eV (PAW, Γ point, dipole correction) then relaxed it for up to 12 steps, towards 0.12 eV/Å. Atoms tagged 0 stayed where the potentials put them, and those tagged 2 moved as one body. The undoped stacks' and crystalline oxides' values were calculated beforehand in the DFT code, with the same PAW files. A threshold shift is the vacuum step of a blank, which is the same stack with a layer of HfO₂, less this stack's.", "check_against_measurements": "This method missed its check: for six elements, differences between mean shifts were 0.32 V off, where 0.25 was allowed and predicting no change gives 0.44. That supports a large change's direction, and not its size. The other quantities are unchecked. No measured shift was compared for Lu. Measured with Sr alone, in other stacks: the most negative of five caps of unknown dose (Kirsch et al., Applied Physics Letters, 2008), whose shifts were 0.25 to 0.6 V in size (Sivasubramani et al., VLSI Symposium 2007).", "limits": "There is no silicon channel, gate metal or fixed charge, and the layer was put at the interface by hand. The potentials have no explicit long-range electrostatics. PET-MAD's energies favour large dipoles more than r²SCAN's do, so it probably exaggerates differences between layers. The slab's free faces can set its gap. The melt's height is fixed by an assumed volume for each oxide, which the added thickness mostly repeats.", "note": "This is one small glass. Its step scatters from glass to glass by 0.6 to 1.2 V, depending on the layer, so only the mean of many is a prediction. A state's shares are as the DFT code divides it among the atoms, and another division would give other shares.", "zero_of_the_shifts": "The blank only adds HfO₂ to HfO₂, which should shift nothing, yet its vacuum step lies 0.26 ± 0.05 V from that of the stack with no layer, for an unknown cause. So the zero of these shifts is unsure by about that much, and those from the blank were mostly more negative than the measured ones.", "threshold_shift_of_all_cells_V": {"mean": -1.041, "standard_error": 0.085, "cells": 128, "mean_from_the_stack_with_no_layer": -0.776}, "r2SCAN": {"vacuum_step_hafnia_less_silica_eV": -2.081, "slab_gap_eV": 3.141, "highest_filled_state_shares": {"O": 0.94, "Si": 0.04, "Hf": 0.0, "Sr": 0.01, "Lu": 0.0}, "lowest_empty_state_shares": {"O": 0.39, "Si": 0.0, "Hf": 0.61, "Sr": 0.0, "Lu": 0.0}, "threshold_shift_V": 0.852, "largest_force_left_eV_per_angstrom": 0.137, "dopants": {"Lu": {"effective_coordination_number": 4.43, "oxygen_bond_angstrom": 2.124, "share_of_its_oxygens_on_Si": 0.5, "share_of_its_oxygens_on_Hf": 0.5}, "Sr": {"effective_coordination_number": 4.83, "oxygen_bond_angstrom": 2.515, "share_of_its_oxygens_on_Si": 0.69, "share_of_its_oxygens_on_Hf": 0.35}}, "Si_O_Si_bridges": 38, "oxygens_on_one_Si": 20, "O_O_bonds": 0}, "structure_from_the_learned_potentials": {"cell_angstrom": [10.5, 10.5, 29.0], "elements": "O Si O O Si Si O O O O O Si O Si O Si O O Si O O O O Si Si O Si O Si O Si O O O Si Si O O Si O O O Si O Si O Si Si Si O O O Si Si O O O Si O O O O O O O Si O O O O O O O O O Hf Hf O O O O O O O O Hf O O O O O O O Hf O O O O O O Hf Hf O O O O Hf O Hf Hf O O O Hf Hf O O O O Hf O O O Hf O Hf O O O Hf Hf Hf O Hf O Hf O Hf Hf Hf Hf O O Hf O Sr Sr Lu O O Sr O O Lu Sr O Sr O O O Sr", "tags": "10000011001001100010110110111100101010111001000100110000111000100000101021221112222212211222121221111221111112211112122111212222222222111122111111111111111111111", "positions_angstrom": [[8.268, 9.392, 9.525], [5.124, 1.172, 6.137], [5.323, 3.706, 8.475], [8.865, 1.651, 5.84], [7.66, 2.62, 6.359], [10.136, 1.412, 6.81], [6.563, 3.673, 14.066], [3.272, 0.64, 10.45], [8.237, 4.099, 6.107], [4.528, 6.225, 8.481], [3.938, 5.323, 14.968], [8.641, 9.618, 7.967], [7.549, 8.554, 5.116], [1.186, 0.607, 14.034], [6.573, 6.384, 14.128], [0.167, 6.698, 8.501], [8.772, 8.165, 7.265], [3.753, 8.69, 8.942], [2.701, 9.9, 9.338], [9.89, 0.076, 7.689], [9.616, 3.936, 10.15], [10.104, 0.34, 14.062], [0.75, 8.021, 7.705], [2.436, 8.357, 14.902], [2.322, 1.801, 11.199], [2.434, 0.303, 8.001], [7.153, 8.702, 10.566], [8.044, 7.969, 11.661], [4.141, 4.348, 11.361], [3.322, 4.504, 9.92], [5.025, 7.752, 8.526], [9.002, 6.321, 5.297], [6.206, 1.943, 10.189], [10.246, 2.674, 7.839], [7.286, 5.012, 14.698], [6.013, 2.256, 8.672], [9.657, 1.189, 10.183], [3.163, 4.462, 7.078], [10.173, 2.536, 9.578], [1.677, 1.692, 15.225], [6.057, 1.076, 13.475], [3.552, 1.296, 5.757], [1.809, 5.321, 6.776], [1.613, 1.215, 12.533], [9.44, 5.14, 6.325], [1.423, 5.681, 8.329], [2.34, 0.419, 6.391], [2.77, 5.602, 13.856], [8.935, 7.883, 5.657], [7.305, 10.165, 7.243], [1.526, 9.298, 10.145], [3.574, 2.782, 11.776], [4.047, 4.688, 8.47], [1.264, 8.144, 6.156], [5.156, 1.198, 7.775], [0.493, 4.634, 6.055], [6.274, 7.683, 9.592], [6.217, 2.192, 14.634], [1.344, 2.609, 10.214], [9.471, 5.82, 7.803], [0.996, 1.225, 5.986], [10.416, 8.448, 5.252], [1.82, 4.308, 14.128], [2.024, 6.709, 5.909], [6.22, 2.295, 5.647], [6.49, 9.203, 6.194], [7.465, 2.416, 7.963], [5.609, 8.139, 7.05], [10.27, 6.901, 10.02], [2.268, 9.375, 5.869], [3.252, 5.402, 12.295], [5.518, 10.246, 5.46], [4.404, 4.98, 23.834], [4.019, 8.17, 15.158], [6.888, 10.228, 22.067], [8.363, 3.229, 23.454], [9.354, 6.62, 19.739], [2.534, 3.959, 17.142], [0.123, 8.403, 20.139], [1.638, 3.225, 22.068], [4.406, 8.477, 23.831], [6.885, 3.23, 22.071], [9.61, 3.237, 21.866], [4.406, 1.478, 23.831], [5.594, 5.072, 20.189], [5.773, 4.98, 22.361], [4.363, 10.231, 21.874], [5.664, 4.609, 11.333], [5.411, 10.093, 18.157], [1.638, 6.725, 22.07], [1.964, 1.473, 23.881], [9.658, 1.481, 23.82], [0.372, 1.453, 20.216], [0.525, 4.976, 22.353], [8.361, 1.459, 19.607], [7.218, 8.48, 23.882], [1.963, 4.973, 23.883], [3.034, 4.746, 19.814], [1.598, 8.359, 16.276], [7.975, 9.056, 19.435], [1.496, 5.048, 18.526], [0.528, 8.475, 22.351], [4.36, 6.731, 21.876], [6.683, 5.189, 16.264], [5.513, 1.491, 20.276], [8.27, 3.506, 17.873], [4.403, 3.216, 19.768], [2.535, 6.945, 18.728], [6.92, 4.909, 18.325], [0.528, 1.475, 22.35], [7.219, 1.478, 23.881], [5.46, 3.494, 18.166], [4.784, 2.331, 15.431], [9.43, 10.3, 19.8], [5.432, 6.855, 15.695], [1.964, 8.477, 23.882], [6.668, 8.388, 16.261], [6.887, 6.728, 22.072], [1.641, 10.226, 22.065], [6.509, 8.376, 18.271], [8.848, 4.818, 14.623], [0.285, 5.01, 20.203], [9.656, 4.981, 23.827], [9.386, 3.193, 19.638], [9.658, 8.477, 23.822], [8.364, 6.727, 23.455], [4.358, 3.234, 21.876], [9.611, 6.73, 21.866], [7.216, 4.978, 23.884], [3.109, 3.224, 23.46], [8.364, 10.227, 23.452], [5.775, 1.478, 22.36], [9.614, 10.229, 21.866], [3.11, 10.225, 23.457], [10.489, 10.189, 18.066], [3.044, 3.295, 15.433], [5.184, 8.384, 20.104], [4.206, 6.548, 19.743], [3.11, 6.725, 23.46], [5.776, 8.479, 22.359], [4.262, 10.392, 19.705], [7.826, 6.765, 18.427], [8.266, 4.874, 19.993], [1.191, 8.426, 18.199], [2.078, 9.728, 14.1], [7.65, 9.809, 14.26], [7.781, 5.517, 10.583], [5.216, 0.958, 11.586], [0.362, 3.232, 18.204], [7.445, 1.586, 15.526], [10.102, 9.613, 11.228], [3.252, 1.699, 19.202], [2.035, 7.042, 13.959], [1.406, 1.312, 18.382], [6.736, 1.54, 17.811], [5.239, 6.69, 17.945], [1.033, 5.108, 10.946], [2.519, 9.767, 18.908], [0.097, 6.558, 18.128], [6.123, 9.7, 11.244], [9.618, 2.912, 15.669]]}, "structure_after_r2SCAN": {"cell_angstrom": [10.5, 10.5, 29.0], "elements": "O Si O O Si Si O O O O O Si O Si O Si O O Si O O O O Si Si O Si O Si O Si O O O Si Si O O Si O O O Si O Si O Si Si Si O O O Si Si O O O Si O O O O O O O Si O O O O O O O O O Hf Hf O O O O O O O O Hf O O O O O O O Hf O O O O O O Hf Hf O O O O Hf O Hf Hf O O O Hf Hf O O O O Hf O O O Hf O Hf O O O Hf Hf Hf O Hf O Hf O Hf Hf Hf Hf O O Hf O Sr Sr Lu O O Sr O O Lu Sr O Sr O O O Sr", "tags": "10000011001001100010110110111100101010111001000100110000111000100000101021221112222212211222121221111221111112211112122111212222222222111122111111111111111111111", "positions_angstrom": [[8.291, 9.344, 9.532], [5.124, 1.172, 6.137], [5.323, 3.706, 8.475], [8.865, 1.651, 5.84], [7.66, 2.62, 6.359], [10.136, 1.412, 6.81], [6.291, 3.197, 13.851], [3.275, 0.577, 10.381], [8.237, 4.099, 6.107], [4.528, 6.225, 8.481], [3.737, 4.941, 14.91], [8.641, 9.618, 7.967], [7.549, 8.554, 5.116], [1.215, 0.323, 13.909], [6.359, 5.926, 13.825], [0.167, 6.698, 8.501], [8.772, 8.165, 7.265], [3.753, 8.69, 8.942], [2.662, 9.864, 9.308], [9.89, 0.076, 7.689], [9.642, 3.907, 10.152], [10.135, 0.236, 13.808], [0.75, 8.021, 7.705], [2.363, 8.003, 14.644], [2.347, 1.726, 11.168], [2.434, 0.303, 8.001], [7.193, 8.607, 10.523], [8.012, 7.852, 11.671], [4.142, 4.249, 11.31], [3.299, 4.453, 9.893], [5.025, 7.752, 8.526], [9.002, 6.321, 5.297], [6.254, 1.903, 10.176], [10.246, 2.674, 7.839], [7.104, 4.551, 14.35], [6.013, 2.256, 8.672], [9.628, 1.173, 10.18], [3.163, 4.462, 7.078], [10.173, 2.506, 9.572], [1.673, 1.228, 15.253], [5.635, 0.605, 13.453], [3.552, 1.296, 5.757], [1.809, 5.321, 6.776], [1.789, 1.086, 12.542], [9.44, 5.14, 6.325], [1.423, 5.681, 8.329], [2.34, 0.419, 6.391], [2.584, 5.233, 13.785], [8.935, 7.883, 5.657], [7.305, 10.165, 7.243], [1.474, 9.305, 10.126], [3.627, 2.681, 11.702], [4.047, 4.688, 8.47], [1.264, 8.144, 6.156], [5.156, 1.198, 7.775], [0.493, 4.634, 6.055], [6.284, 7.647, 9.564], [6.026, 1.735, 14.532], [1.341, 2.535, 10.226], [9.471, 5.82, 7.803], [0.996, 1.225, 5.986], [10.416, 8.448, 5.252], [1.689, 3.896, 13.981], [2.024, 6.709, 5.909], [6.22, 2.295, 5.647], [6.49, 9.203, 6.194], [7.465, 2.416, 7.963], [5.609, 8.139, 7.05], [10.271, 6.894, 10.019], [2.268, 9.375, 5.869], [3.214, 5.209, 12.283], [5.518, 10.246, 5.46], [4.234, 4.487, 23.512], [3.954, 7.755, 14.743], [6.719, 9.736, 21.744], [8.194, 2.736, 23.131], [9.254, 6.083, 19.446], [2.575, 3.458, 17.041], [-0.189, 7.942, 19.797], [1.469, 2.733, 21.746], [4.237, 7.985, 23.509], [6.716, 2.737, 21.749], [9.441, 2.744, 21.544], [4.237, 0.986, 23.509], [5.46, 4.596, 19.884], [5.604, 4.487, 22.039], [4.194, 9.738, 21.552], [5.65, 4.566, 11.264], [5.064, 9.612, 17.769], [1.469, 6.232, 21.748], [1.794, 0.981, 23.559], [9.489, 0.988, 23.498], [0.248, 0.977, 19.847], [0.356, 4.483, 22.031], [8.226, 1.077, 19.462], [7.048, 7.987, 23.56], [1.794, 4.48, 23.561], [2.914, 4.299, 19.571], [1.632, 8.055, 16.07], [7.752, 9.163, 18.534], [1.397, 4.578, 18.268], [0.359, 7.982, 22.028], [4.19, 6.238, 21.553], [6.662, 4.778, 15.962], [5.341, 1.002, 19.958], [8.17, 3.034, 17.556], [4.256, 2.734, 19.428], [2.394, 6.483, 18.462], [6.814, 4.443, 18.025], [0.359, 0.982, 22.028], [7.05, 0.985, 23.559], [5.427, 3.004, 17.91], [4.677, 1.935, 15.437], [9.316, 9.908, 19.443], [5.264, 6.371, 15.45], [1.794, 7.984, 23.559], [6.477, 7.901, 15.943], [6.718, 6.236, 21.749], [1.472, 9.733, 21.742], [6.327, 8.011, 17.919], [8.641, 4.346, 14.079], [0.167, 4.499, 19.903], [9.487, 4.488, 23.505], [9.29, 2.725, 19.302], [9.489, 7.984, 23.5], [8.195, 6.234, 23.132], [4.189, 2.741, 21.554], [9.442, 6.237, 21.543], [7.047, 4.486, 23.562], [2.94, 2.732, 23.138], [8.195, 9.734, 23.129], [5.606, 0.985, 22.037], [9.445, 9.736, 21.543], [2.941, 9.732, 23.135], [10.391, 9.743, 17.724], [2.975, 2.883, 15.296], [5.095, 7.92, 19.795], [4.1, 6.076, 19.423], [2.941, 6.232, 23.138], [5.607, 7.986, 22.037], [4.06, 9.925, 19.393], [7.611, 6.44, 18.389], [8.139, 4.373, 19.678], [1.038, 7.97, 17.927], [1.978, 9.368, 13.845], [6.984, 9.048, 13.77], [7.807, 5.395, 10.666], [5.177, 0.837, 11.456], [0.271, 2.795, 17.856], [7.317, 1.148, 15.295], [10.079, 9.639, 11.293], [3.105, 1.223, 18.841], [1.788, 6.646, 13.864], [1.298, 0.873, 17.905], [6.681, 0.952, 17.618], [5.092, 6.176, 17.611], [1.035, 5.095, 10.896], [2.293, 9.264, 18.766], [-0.03, 6.067, 17.818], [6.19, 9.58, 11.289], [9.436, 2.41, 15.205]]}, "run_times": ["melt and quench of 2 cells with the learned potential PET-MAD, 64 runs (161 atoms): 2,335 to 5,266 s each on 4 vCPUs (AMD EPYC, Intel Xeon).", "r²SCAN relaxation, 128 runs (161 atoms): 110 to 1,275 s each on 16 vCPUs (AMD EPYC, Intel Xeon).", "HSE06 single point, 4 runs (161 atoms): 382 to 676 s each on 16 vCPUs (AMD EPYC)."]}